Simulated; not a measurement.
{"formula": "K4PbF6", "space_group": "R-3c", "property": "core-level binding energy in X-ray photoemission", "of": {"line": "K 2p3/2"}, "method": {"name": "HSE06 without the valence electrons' spin–orbit coupling, with a core electron taken out of one atom in a supercell of 44 atoms, and the valence electrons relaxed (ΔSCF)", "program": "dft", "known_error": "In our tests without moments, this calculation in HSE06 missed 25 measured lines of B to Ti by 0.45 eV on average, mostly on the low side."}, "notes": ["The hole leaves the supercell charged. The DFT code adds 1.00 eV for its periodic images, with the electrons' permittivity of 2.2 that it gives in r²SCAN.", "Counted from the valence band's top, an energy tells as much of that top as of the atom's charge, and a spectrum that is counted from the Fermi level would lie higher.", "The sites of K are numbered as the structure lists them, and a value without a site is the mean over its atoms.", "The energies are the calculation's own, with no measured line to set their scale. In the supercell, the DFT code's search for a lower state of the electrons was off. Satellites, vibrations and surfaces are left out.", "The remaining notes are on the crystal's structure and ground state.", "Without spin–orbit coupling, the gap in r²SCAN of a halide of Tl or Pb is typically about 10% too narrow.", "With spin–orbit coupling a gap in r²SCAN is usually too narrow, so it needn't be nearer the real one than the gap without."], "structure": {"cell": {"a": 10.589, "c": 13.118}, "sites": [["K", "6a", 0, 0, 0.25], ["K", "18e", 0.3578, 0, 0.25], ["Pb", "6b", 0, 0, 0], ["F", "36f", 0.0301, 0.1955, 0.3897]], "relaxed_in": "r²SCAN", "starting_structure": "a calculated one from the Materials Cloud three-dimensional crystals database, as copied in the data set Massive Atomic Diversity"}, "values": {"binding_energy_from_the_valence_band_top_eV": 290.5, "binding_energy_from_the_valence_band_top_by_site_eV": {"K1": 290.48, "K2": 290.51}, "counted_from": "the valence band's top"}, "ground_state": {"method": "r²SCAN", "program": "dft", "energy_above_hull_meV_per_atom": 57, "magnetic_order": "none"}, "notes_on_the_results": {"notes": ["The same calculation in plain r²SCAN gives a mean of 293.74 eV. Part of that difference is the core's own, and alike in all of the element's crystals."]}, "run_times": {"this_property": ["HSE06 single point (22 atoms, 18 k-points): 21 s on 16 vCPUs (AMD EPYC).", "r²SCAN DFPT permittivity and Born charges with their ground state (22 atoms, 3×3×3 k-mesh, further k-points of its own for the field's response): 14 s on 16 vCPUs (AMD EPYC).", "pydefect, image-charge correction: 2 s on 4 vCPUs (AMD EPYC).", "HSE06 ΔSCF core-level binding energy from a ground state and a spin-polarised core-hole run, 2 runs (44 atoms, 9 k-points): 11 to 23 min each on 16 vCPUs (AMD EPYC).", "r²SCAN single point (22 atoms, 18 k-points): 9 s on 4 vCPUs (AMD EPYC).", "r²SCAN ΔSCF core-level binding energy from a ground state and a spin-polarised core-hole run, 2 runs (44 atoms, 9 k-points): 43 to 48 s each on 16 vCPUs (AMD EPYC).", "Together these used 9.8 vCPU-hours."]}}